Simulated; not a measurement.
{"film": "amorphous In–Ga–Zn oxide (In:Ga:Zn = 5:1:6)", "defect": "an oxygen vacancy", "method": "Plane-wave PAW DFT in VASP 6.6.1, with the potentials In_d, Ga_d_GW, Zn, O and H, at 450 eV, in a periodic amorphous cell of about 72 metal atoms, made self-consistent at the one k-point (¼, ¼, ¼). Each run begins with a rough one in PBEsol, which in a charged cell gives a BRMIX warning, as it starts from neutral atoms. Every run is a single point at a structure that r²SCAN relaxed in our DFT code, in a cell that a learned potential had quenched. A defect's structure is a minimum from a search about one site. It needn't be the lowest there, nor its charge the stable one. The cell has one defect for about 100 O, and a uniform background cancels any charge. Its O are matched to the perfect film's by the least movement, which also names any vacant site, and a distance from the defect is from the nearest of that site and its H. The O K edge is the absorption of X-rays by one O's 1s electron, in the dipole approximation, as the mean of three polarisations. The cell is made self-consistent, without spin, with a whole 1s electron or half of one taken from that O and from the cell, in the meta-GGA r²SCAN or LAK. With that density held, the empty levels are found at four special k-points. A line's energy is its level, plus the cost in total energy of the whole hole in the same functional, plus one constant for each method, which puts crystalline ZnO's highest peak at 537.6 eV, the median of seven published spectra, which span 1.1 eV. Lines are Gaussians, 1 eV wide at half height, and there are no vibrations or excitations of a second electron. Everything is for 528 to 548 eV. The edge is where the cross-section first reaches 0.25 Mb, the mean energy is weighted by it, and a peak is a maximum that stands out by 3% of the highest. An initial-state shift is the depth of r²SCAN's 1s level with no hole, less the mean in the perfect cell. For that, the levels of the half of the atoms that lie furthest from the defect are aligned with the perfect cell's. The O is the hydroxyl's, or at a vacancy the one within 4 Å whose level the vacancy changes most, up or down. It's compared with the O at the same site of the perfect film. A film's spectrum would be the mean over all its O. The initial-state shifts aren't corrected for the charged defect's periodic images or background. In, Ga and Zn count as bonded to O within 2.65, 2.35 and 2.5 Å, and to H within 2.45, 2.2 and 2.25, and H to O within 1.3.", "film's_making": "The film is modelled by 7 cubic, periodic and stoichiometric cells of 162 atoms, with no surface and no hydrogen of their own. A learned potential cooled each from a melt, at 10 K/ps from 1,900 to 700 K, at no pressure. 1 more of this film's cells was dropped for beginning to crystallise. r²SCAN relaxed the cells to zero pressure, though a cube keeps a shear stress of about 1 GPa, and aged them: it put a vacancy (neutral, and +2) or a proton at each O, or a hydride beside each metal atom, relaxed, undid that and relaxed again, and kept any form that was over 0.04 eV lower with no O–O or metal–metal bond. A wider search can still find lower ones. A sputtered or ALD film isn't made so, and its structure may differ.", "known_errors": "At three sites in r²SCAN with a whole hole, a 3×3×3 mesh in place of the four k-points changed the cross-section by 1% on average, and moved the edge and peaks by at most 0.1 eV, though a faint peak can come or go. No larger cell was tried, and no second code has repeated a spectrum.", "lab_check": "Six measured peaks of crystalline β-Ga₂O₃, In₂O₃ and Mg(OH)₂ were compared with our nearest ones. On the scale that we had fixed beforehand, from the highest peaks of ZnO and MgO, r²SCAN's with a whole hole were 1.0 eV off on average, or 30% of the peaks' spacing, which misses our bar of 15%. That matched different peaks of MgO, so after seeing the spectra we set the scale here on ZnO alone. On it the miss is 0.5 eV (15%) with a whole hole in either functional, which is no fresh test. Half a hole does as well on the oxides, but gives no separate first peak in the hydroxide. The heights weren't checked, and we found no measured spectrum of a film like these or of a defect.", "series": "O K edges: oxygen vacancies in amorphous In–Ga–Zn oxide (In:Ga:Zn = 5:1:6)", "cell": {"name": "cell 7, site 100", "atoms_with_no_defect": "In30 Ga6 Zn36 O90", "side_Å": 12.73, "film's_density_g/cm³": 6.14}, "charge": "+2", "metals_about_the_vacant_site_in_the_perfect_film": "In2Zn2", "atoms_within_4_Å_of_the_defect_or_described_below,_by_their_numbers_in_this_cell,_xyz_in_Å": "the vacant site: 0.00 0.00 0.00; Zn 59: -0.37 -1.13 1.76; In 23: 1.82 1.20 0.17; O 122: -0.72 -1.60 -1.34; In 14: -2.13 -0.09 -0.89; Zn 36: 1.18 -0.94 -1.86; O 78: 1.28 0.18 2.03; O 81: 1.29 1.00 -1.93; O 146: -2.33 -0.87 1.03; O 111: -1.58 1.87 -1.15; O 128: 2.80 -0.60 -0.38; O 104: -1.23 1.59 2.20; O 137: 0.94 -2.57 1.41; O 73: 0.75 3.01 0.25; Zn 50: 0.34 -3.14 -0.29; Zn 48: -0.39 1.75 -2.69; In 0: -1.30 2.96 0.69; Zn 54: 2.72 -1.58 1.49; Zn 62: 0.44 1.93 3.06; O 143: 1.80 -2.93 -1.64; O 155: -0.89 -0.97 3.61", "O": "atom 146", "is": "the most changed O within 4 Å", "neighbours_(and_how_many_O_each_metal_has)": "Zn at 2.00 Å (4 O), In at 2.09 Å (4 O), Zn at 2.11 Å (4 O), In at 2.30 Å (6 O)", "from_the_defect_Å": 2.69, "in_the_perfect_film": "Zn at 1.91 Å (4 O), In at 2.06 Å (5 O), In at 2.16 Å (6 O)", "moved_from_there_Å": 0.4, "initial-state_shift_in_r²SCAN_eV": 0.66, "of_which_the_change_from_the_perfect_film_eV": 0.96, "absorption_in_the_perfect_film": {"cross-section_in_Mb_at_every_0.5_eV_from_528_eV": {"r²SCAN, whole hole": "0.00 0.00 0.00 0.00 0.01 0.05 0.12 0.23 0.37 0.52 0.76 1.01 1.11 1.04 0.87 0.71 0.62 0.61 0.65 0.67 0.66 0.68 0.70 0.66 0.59 0.50 0.43 0.36 0.30 0.27 0.26 0.26 0.28 0.29 0.29 0.28 0.29 0.30 0.33 0.38 0.43", "r²SCAN, half a hole": "0.00 0.00 0.00 0.01 0.03 0.08 0.16 0.26 0.35 0.49 0.72 0.99 1.13 1.11 0.98 0.84 0.78 0.79 0.81 0.78 0.80 0.88 0.93 0.88 0.78 0.68 0.55 0.44 0.38 0.33 0.32 0.33 0.35 0.34 0.32 0.31 0.31 0.34 0.38 0.43 0.46", "LAK, whole hole": "0.00 0.00 0.00 0.00 0.02 0.06 0.13 0.25 0.40 0.56 0.80 1.02 1.06 0.99 0.85 0.70 0.61 0.59 0.64 0.66 0.63 0.64 0.64 0.62 0.56 0.48 0.42 0.35 0.29 0.27 0.26 0.26 0.27 0.28 0.27 0.27 0.28 0.29 0.33 0.38 0.42"}, "peaks_in_eV_(and_Mb)": {"r²SCAN, whole hole": "534.0 (1.11), 538.8 (0.70)", "r²SCAN, half a hole": "534.1 (1.14), 536.9 (0.81), 539.0 (0.94)", "LAK, whole hole": "533.9 (1.06), 537.3 (0.66)"}, "edge_eV": {"r²SCAN, whole hole": 531.57, "r²SCAN, half a hole": 531.47, "LAK, whole hole": 531.5}, "mean_energy_eV": {"r²SCAN, whole hole": 538.1, "r²SCAN, half a hole": 538.28, "LAK, whole hole": 538.03}}, "absorption_with_the_defect": {"cross-section_in_Mb_at_every_0.5_eV_from_528_eV": {"r²SCAN, whole hole": "0.00 0.00 0.00 0.00 0.01 0.07 0.19 0.27 0.43 0.68 0.86 1.06 1.21 1.11 0.92 0.73 0.60 0.54 0.51 0.51 0.51 0.50 0.52 0.53 0.51 0.49 0.47 0.45 0.40 0.37 0.39 0.37 0.33 0.31 0.34 0.36 0.35 0.36 0.40 0.45 0.48", "r²SCAN, half a hole": "0.00 0.00 0.00 0.00 0.03 0.10 0.21 0.35 0.51 0.64 0.80 1.10 1.28 1.29 1.15 0.93 0.80 0.71 0.68 0.68 0.63 0.62 0.64 0.64 0.62 0.61 0.61 0.54 0.47 0.46 0.46 0.42 0.38 0.39 0.41 0.38 0.37 0.40 0.46 0.51 0.56", "LAK, whole hole": "0.00 0.00 0.00 0.00 0.02 0.10 0.20 0.27 0.47 0.76 0.92 1.08 1.17 1.05 0.87 0.69 0.57 0.52 0.48 0.48 0.48 0.47 0.49 0.50 0.50 0.47 0.44 0.43 0.39 0.36 0.37 0.36 0.33 0.31 0.33 0.35 0.35 0.36 0.40 0.45 0.48"}, "peaks_in_eV_(and_Mb)": {"r²SCAN, whole hole": "534.0 (1.21)", "r²SCAN, half a hole": "534.2 (1.30)", "LAK, whole hole": "533.9 (1.18)"}, "edge_eV": {"r²SCAN, whole hole": 531.37, "r²SCAN, half a hole": 531.16, "LAK, whole hole": 531.41}, "mean_energy_eV": {"r²SCAN, whole hole": 538.23, "r²SCAN, half a hole": 538.3, "LAK, whole hole": 538.16}}, "change_from_the_perfect_film_eV": {"edge": {"r²SCAN, whole hole": -0.2, "r²SCAN, half a hole": -0.3, "LAK, whole hole": -0.09}, "mean energy": {"r²SCAN, whole hole": 0.13, "r²SCAN, half a hole": 0.03, "LAK, whole hole": 0.13}}, "run_times": ["r²SCAN ground state, with core levels and field gradients, in VASP, 2 runs (161 to 162 atoms): 623 to 732 s each on 16 vCPUs (AMD EPYC, Intel Xeon).", "r²SCAN single point with a core hole, and its absorption at that density, in VASP, 2 runs (161 to 162 atoms): 2,149 to 2,790 s each on 16 vCPUs (AMD EPYC, Intel Xeon).", "r²SCAN single point with half a core hole, and its absorption at that density, in VASP, 2 runs (161 to 162 atoms): 1,494 to 1,963 s each on 16 vCPUs (AMD EPYC).", "LAK single point with a core hole, and its absorption at that density, in VASP, 2 runs (161 to 162 atoms): 1,857 to 2,060 s each on 16 vCPUs (AMD EPYC, Intel Xeon).", "LAK ground state, with core levels and field gradients, in VASP, 2 runs (161 to 162 atoms): 744 to 862 s each on 16 vCPUs (AMD EPYC)."]}